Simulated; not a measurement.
{"formula": "CuZnSeS", "space_group": "R3m", "property": "orbital make-up of the electronic states", "method": {"name": "r²SCAN, with Löwdin's projections of the states", "program": "our DFT code", "known_error": "In our tests on 61 crystals, our DFT code and VASP agreed within 0.05 eV on a centre and 1 point on a share nine times in ten, but another choice of orbitals often changes a share by 10 to 60% of itself, and typically moves a centre by 0.1 eV, or by 0.3 for an early metal's d and 0.7 for a metal's p."}, "notes": ["Our DFT code projects the states on free atoms' orbitals, made orthogonal by Löwdin's method, and our own script averages over energy, so counts and shares are approximate.", "A shell's centre is the mean energy of the middle 80% of its filled states, over all its element's atoms, and its marks are the means around their 10% and 90% points. Its count includes its share of the bonds, so a formally empty shell has one too.", "In our tests against measurement (in arXiv:1505.05245 and arXiv:2007.11150), r²SCAN put the d states of Zn and Cd 1.6 to 3.2 eV too high.", "Energies are from the Fermi level, and states are counted down to −12 eV, or −17 for Zn 3d, Se 4p and S 3p. A shell may have gaps between its marks, so its centre is a mean and needn't be a level. Weight in a distant band can pull a mark far out, and the centre too.", "Densities of states are of both spins, and are converged to about 5%, except beside narrow peaks and in dips. Those at the Fermi level are averaged over about 0.1 eV, so beside a steep edge they take in its tail.", "The rest of the states lies in shells that aren't named, such as most elements' outer s, or in no orbital, as between the atoms. Most metals' empty p shells aren't projected on, so their neighbours' counts and shares take in part of that weight.", "These states are calculated without spin–orbit coupling, which would split Se 4p."], "values": {"filled_shells": {"Cu 3d": {"electrons_per_atom": 9.5, "centre_eV": -2.24, "lower_mark_eV": -3.8, "upper_mark_eV": -0.8}, "Zn 3d": {"electrons_per_atom": 10.0, "centre_eV": -6.49, "lower_mark_eV": -6.7, "upper_mark_eV": -5.8}, "Se 4p": {"electrons_per_atom": 5.1, "centre_eV": -2.52, "lower_mark_eV": -5.5, "upper_mark_eV": -0.5}, "S 3p": {"electrons_per_atom": 4.9, "centre_eV": -3.24, "lower_mark_eV": -5.2, "upper_mark_eV": -0.5}}, "states_at_the_fermi_level_per_eV_per_atom": 0.54, "mean_states_per_eV_per_atom_in_ranges_from_the_fermi_level": {"−1.5 to 0 eV": 0.9, "−0.3 to 0 eV": 0.77, "0 to 0.3 eV": 0.42, "0 to 1.5 eV": 0.17}, "shares_at_the_fermi_level_percent": {"S 3p": 35, "Cu 3d": 32, "Se 4p": 27, "Zn 3d": 2, "the rest": 5}, "states_at_the_fermi_level_per_eV_per_atom_of_its_element": {"Cu 3d": 0.69, "Zn 3d": 0.04, "Se 4p": 0.58, "S 3p": 0.76}}, "structure": {"cell": {"a": 3.815, "c": 18.866}, "sites": [["Cu", "3a", 0, 0, 0], ["Zn", "3a", 0, 0, 0.487], ["Se", "3a", 0, 0, 0.8715], ["S", "3a", 0, 0, 0.3651]], "relaxed_in": "r²SCAN", "starting_structure": "a calculated one from the Alexandria database"}, "ground_state": {"method": "r²SCAN", "program": "our DFT code", "energy_above_hull_meV_per_atom": 82, "magnetic_order": "none"}, "notes_on_the_results": {"notes": ["Within 1.5 eV of the Fermi level the density of states, per eV and atom and averaged over about 0.1 eV, is highest (1.18) at the lower end of that range. Within 1.5 eV of the Fermi level it is lowest (0.000) at the upper end of that range."]}, "run_times": {"this_property": ["Our DFT code, r²SCAN single point with density of states (4 atoms, 11×11×11 k-mesh, 20×20×20 k-mesh for the density of states): 22 s on 16 vCPUs (Intel Xeon)."]}}